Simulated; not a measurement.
{"formula": "Ba3Mg2Au4In2", "space_group": "P-3m1", "property": "Bader charges", "method": {"name": "r²SCAN, with Bader's analysis of the density", "program": "our DFT code", "known_error": "In our tests on over 100 crystals, our DFT code's and VASP's mean charges of an element differed by 0.01 e in the median, and by about 0.3 e at most, in perchlorates, where our DFT code's match a calculation with all the electrons."}, "notes": ["Sites are numbered by element in the order of the structure's list, and are given only where an element's atoms differ by 0.05 e or more.", "A Bader charge is not an oxidation state: in a salt it's usually smaller, and in an alloy it also counts how the atoms share the space.", "Our own script averages the atoms' charges, and gives any maximum of the density on a bond between two like atoms of a non-metal or metalloid to those atoms.", "Electrons between the atoms, as in an electride, count as an atom's unless the density has a maximum there.", "The values leave out spin–orbit coupling."], "structure": {"cell": {"a": 4.786, "c": 16.701}, "sites": [["Ba", "1a", 0, 0, 0], ["Ba", "2c", 0, 0, 0.2815], ["Mg", "2d", "1/3", "2/3", 0.4427], ["Au", "2d", "1/3", "2/3", 0.1399], ["Au", "2d", "1/3", "2/3", 0.602], ["In", "2d", "1/3", "2/3", 0.8581]], "relaxed_in": "r²SCAN", "starting_structure": "a calculated one from the Alexandria database"}, "values": {"mean_charges_e": {"Ba": 1.27, "Mg": 1.36, "Au": -1.62, "In": -0.04}, "charges_of_unlike_sites_e": {"Au1": -1.2, "Au2": -2.03}, "mean_basin_volumes_Å3": {"Ba": 28.9, "Mg": 10.5, "Au": 41.4, "In": 29.0}}, "ground_state": {"method": "r²SCAN", "program": "our DFT code", "energy_above_hull_meV_per_atom": 103, "magnetic_order": "none"}, "run_times": {"this_property": ["Our DFT code, r²SCAN single point with Bader charges (11 atoms, 324 k-points): 51 s on 4 vCPUs (Intel Xeon)."]}}